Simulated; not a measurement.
{"formula": "Sr2MgIr2", "space_group": "C2/c", "property": "electric field gradients and quadrupole couplings", "method": {"name": "r²SCAN", "program": "dft", "known_error": "These runs use the DFT code's usual PAW data, as the ground state did."}, "notes": ["The gradients are for atoms at rest. Vzz is the tensor's principal value of largest size. A coupling is the size of eQVzz/h, for the isotope's tabulated quadrupole moment Q (Stone, IAEA, INDC(NDS)-0833, 2021).", "Spin–orbit coupling is left out, which can move the gradients at and beside Ir. In our tests it moved some heavy elements' by next to nothing, and Bi's in Bi₂Se₃ by over half.", "The gradients are those of the magnetic state, whose order, uneven filling of the orbitals or slight distortion can give a site a gradient or an asymmetry that the structure's symmetry forbids. Where it makes a site's atoms differ, the largest is given. An NQR line leaves out the hyperfine field of that order, which would split it."], "caution": "Some of these results are doubtful; see the notes after them.", "structure": {"cell": {"a": 10.104, "b": 6.019, "c": 8.182, "beta": 102.4}, "sites": [["Sr", "8f", 0.1489, 0.1388, 0.1471], ["Mg", "4e", 0, 0.5905, 0.25], ["Ir", "8f", 0.1419, 0.3507, 0.508]], "relaxed_in": "r²SCAN", "starting_structure": "a calculated one from the Alexandria database"}, "values": {"sites": {"Sr": {"Vzz_1e21_V_per_m2": 7.33, "asymmetry": 0.63, "isotope": "87Sr", "quadrupole_coupling_size_MHz": 54.1, "highest_NQR_line_MHz": 8.72}, "Mg": {"Vzz_1e21_V_per_m2": -2.28, "asymmetry": 0.51, "isotope": "25Mg", "quadrupole_coupling_size_MHz": 11.0, "highest_NQR_line_MHz": 3.14}, "Ir": {"Vzz_1e21_V_per_m2": -13.9, "asymmetry": 0.97, "Vzz_axis": "towards a neighbouring Ir", "isotope": "191Ir", "quadrupole_coupling_size_MHz": 275, "highest_NQR_line_MHz": 157}}}, "ground_state": {"method": "r²SCAN", "program": "dft", "energy_above_hull_meV_per_atom": 62, "magnetic_order": "ferromagnetic", "kind_of_order_is_decided_in_this_method": false}, "notes_on_the_results": {"notes": ["By Löwdin's projections in the DFT code, Ir's d orbitals hold 8.33 electrons, and dxy + dx²−y² − (dxz + dyz)/2 − dz² is +0.30, with z along the axis of Vzz. These counts move charge from anions to cations, so they compare only between sites with like neighbours, and to about 0.03 electron. A positive imbalance makes Vzz more positive, but uneven p orbitals, which aren't counted, often outweigh it.", "The gradient at Ir is less sure than the known error says.", "At Sr and Mg, a coarser mesh of k-points may change the gradient by up to a quarter, or by 0.04 × 10²¹ V/m² where it is small.", "Where the asymmetry is near 1, Vzz's sign and axis say little.", "The remaining notes are on the crystal's structure and ground state.", "Another structure of this formula, one from Alexandria in space group Immm, lies 15 meV per atom below the crystal.", "The magnetic order is undecided, since the lowest states are too close to rank with confidence. DFT often gives a metal weak moments that the real one lacks, so this one's may not be real."]}, "run_times": {"this_property": ["r²SCAN single point with electric field gradients (10 atoms, 1,680 k-points, spin-polarised): 1.8 min on 16 vCPUs (Intel Xeon).", "r²SCAN single point with electric field gradients on a coarser k-mesh as a check (10 atoms, 784 k-points, spin-polarised): 2.5 min on 16 vCPUs (Intel Xeon).", "r²SCAN single point (10 atoms, 384 k-points, spin-polarised): 70 s on 16 vCPUs (Intel Xeon).", "Together these used 87 vCPU-minutes."]}}